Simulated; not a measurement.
{"formula": "Ba2PdS3", "space_group": "Immm", "property": "phonon spectrum", "method": {"name": "harmonic phonons by finite displacements in r²SCAN+rVV10", "program": "Our DFT code for the forces and phonopy 4.13 for the interpolation, with our own scripts for the force constants and sums", "known_error": "In our tests of r²SCAN, 11 of 136 crystals with a measured structure had an imaginary mode, and in 7 crystals whose lowest mode was at 20i to 73i cm⁻¹, VASP's lay within 9 cm⁻¹ of it."}, "notes": ["The force constants are from frozen waves at 5 distinct wavevectors, on a superlattice that is at least 8 Å across.", "The electrons are smeared by 0.15 eV, which weakens any anomaly that comes from the Fermi surface.", "The zone's boundary is listed only where a wave doubles the cell.", "In a metal an imaginary mode can depend on the functional: in our test on a compound without moments, one of about 70i cm⁻¹ in r²SCAN was a real 75 in PBEsol.", "The k-points can move a metal's low modes far: in our tests a denser mesh raised one by half in one metal, and made a large imaginary one real in another.", "The dispersion's lines are in the reciprocal axes of the conventional cell, and run from Γ up to the wave that doubles the primitive cell. A point with * is interpolated, which is least sure for the lowest branches, and can make a real mode imaginary. On a superlattice under 10 Å across, a low mode with * can be off by half or more, as one was in our test of HfVGe.", "A negative frequency is an imaginary one.", "Wavevectors q are in the reciprocal axes of the conventional cell."], "caution": "Some of these results are doubtful; see the notes after them.", "structure": {"cell": {"a": 4.353, "b": 4.743, "c": 15.556}, "sites": [["Ba", "4i", 0, 0, 0.3553], ["Pd", "2a", 0, 0, 0], ["S", "2d", 0.5, 0, 0.5], ["S", "4i", 0, 0, 0.1542]], "relaxed_in": "r²SCAN+rVV10", "starting_structure": "a calculated one from the Open Quantum Materials Database"}, "values": {"has_imaginary_modes": true, "most_imaginary_frequency_cm-1": -87, "most_imaginary_at": "q = (0, 1/2, 1/2)", "highest_frequency_cm-1": 364, "optical_frequencies_at_gamma_cm-1": [-67, -28, 61, 66, 92, 114, 139, 148, 153, 171, 194, 218, 266, 293, 296], "frequencies_at_zone_boundary_cm-1": {"q = (0, 1/2, 1/2)": [-87, -52, 82, 85, 88, 98, 102, 118, 120, 120, 154, 176, 177, 230, 242, 282, 282, 364], "q = (1/2, 0, 1/2)": [-71, -61, 72, 74, 78, 78, 88, 94, 124, 142, 156, 192, 199, 208, 224, 277, 286, 295], "q = (0, 0, 1)": [-64, -62, 31, 38, 44, 57, 85, 93, 94, 139, 146, 172, 176, 193, 218, 283, 294, 296], "q = (1/2, 1/2, 0)": [-42, 61, 61, 73, 82, 90, 104, 106, 114, 144, 168, 174, 185, 205, 226, 276, 279, 363]}, "dispersion_cm-1": {"(ζ, 0, 0)": {"ζ = 0": [-67, -28, 0, 0, 0, 61, 66, 92, 114, 139, 148, 153, 171, 194, 217, 266, 293, 296], "ζ = 1/4*": [-63, -50, 44, 46, 71, 76, 89, 92, 97, 144, 152, 171, 190, 197, 221, 269, 290, 295], "ζ = 1/2*": [-69, -63, 70, 75, 77, 79, 89, 96, 122, 142, 156, 192, 199, 208, 224, 276, 287, 295], "ζ = 7/12*": [-71, -63, 67, 71, 74, 82, 84, 108, 123, 143, 154, 189, 199, 205, 224, 280, 285, 295], "ζ = 3/4*": [-69, -62, 56, 62, 63, 72, 90, 105, 106, 148, 159, 170, 189, 196, 221, 284, 287, 295], "ζ = 1": [-64, -62, 31, 38, 44, 57, 85, 93, 94, 139, 146, 172, 176, 193, 218, 283, 294, 296]}, "(0, ζ, 0)": {"ζ = 0": [-67, -28, 0, 0, 0, 61, 66, 92, 114, 139, 148, 153, 171, 194, 217, 266, 293, 296], "ζ = 1/4*": [-56, -56, 50, 58, 77, 80, 84, 111, 131, 135, 145, 151, 173, 213, 231, 270, 287, 330], "ζ = 1/2*": [-86, -52, 82, 88, 89, 93, 103, 116, 120, 122, 154, 176, 177, 229, 243, 282, 282, 364], "ζ = 3/4*": [-65, -50, 56, 74, 74, 82, 97, 102, 131, 138, 143, 150, 174, 216, 232, 280, 291, 330], "ζ = 1": [-64, -62, 31, 38, 44, 57, 85, 93, 94, 139, 146, 172, 176, 193, 218, 283, 294, 296]}, "(0, 0, ζ)": {"ζ = 0": [-67, -28, 0, 0, 0, 61, 66, 92, 114, 139, 148, 153, 171, 194, 217, 266, 293, 296], "ζ = 1/4*": [-67, -38, 10, 11, 26, 59, 65, 92, 113, 139, 148, 157, 171, 194, 218, 268, 294, 296], "ζ = 1/2*": [-65, -52, 20, 22, 50, 55, 63, 93, 110, 139, 147, 165, 172, 193, 218, 273, 295, 296], "ζ = 3/4*": [-63, -61, 28, 32, 49, 59, 71, 94, 103, 139, 147, 172, 173, 193, 218, 279, 295, 296], "ζ = 1": [-64, -62, 31, 38, 44, 57, 85, 93, 94, 139, 146, 172, 176, 193, 218, 283, 294, 296]}}, "density_of_states": {"bin_width_cm-1": 20, "percent_of_modes": [0, 1, 3, 11, 13, 9, 6, 8, 7, 5, 4, 6, 0, 5, 7, 1, 1, 1, 1], "percent_imaginary": 9.8}, "mean_frequency_cm-1": null, "zero_point_energy_meV_per_atom": null, "vibrational_entropy_J_per_K_mol_atoms": null, "isochoric_heat_capacity_J_per_K_mol_atoms": null}, "ground_state": {"method": "r²SCAN+rVV10", "program": "our DFT code", "energy_above_hull_meV_per_atom": 51, "magnetic_order": "none"}, "notes_on_the_results": {"notes": ["The imaginary modes weren't calculated again with more k-points, although too few can make one where the bands are steep.", "There are imaginary modes at 5 of the 5 wavevectors that were calculated. The lowest calculated mode is 87i cm⁻¹ at q = (0, 1/2, 1/2). It has 81% of its kinetic energy on S and 19% on Ba, and moves the atoms mostly along c. S moves furthest. So the crystal, as calculated, would distort at 0 K, unless zero-point motion prevents it. Heat can make such a structure stable, which harmonic phonons can't show.", "The sums over the modes don't count as values, since they need every mode to be real. With every imaginary mode, which is 9.8% of all, taken as a real one of the same size, the sums over the zone give a mean frequency of 149 cm⁻¹, a zero-point energy of 27.7 meV per atom, and at 298 K an entropy of 38.3 and a heat capacity of 23.6 J/(K·mol of atoms). The lowest gap in the spectrum runs from 243 to 266 cm⁻¹."]}, "run_times": {"this_property": ["Our DFT code, r²SCAN+rVV10 single point (6 atoms, 576 k-points): 21 s on 4 vCPUs (AMD EPYC).", "Our DFT code, r²SCAN+rVV10 single point, 32 runs: from 12 s (6 atoms, 576 k-points) to 34 s (12 atoms, 288 k-points) on 16 vCPUs, summing to 13 min.", "phonopy, phonon spectrum and thermal properties from given force constants (6 atoms): 1 s on 4 vCPUs (Intel Xeon).", "phonopy, phonon density of states from given force constants (6 atoms): 1 s on 4 vCPUs (Intel Xeon).", "phonopy, phonon dispersion from given force constants (6 atoms): 1 s on 4 vCPUs (Intel Xeon).", "Together these used 3.4 vCPU-hours."]}}